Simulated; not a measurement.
{"material": "amorphous Ta₈₅La₁₅ oxide", "family": "optical oxide films and glasses", "design": {"base": "Ta", "second": "La", "second_percent": 15, "third": null, "third_percent": 0, "fourth": null, "fourth_percent": 0}, "nominal_atomic_percent": {"La": 4.48, "O": 70.15, "Ta": 25.37}, "method": "The learned potential PET-MAD-S 1.6 cooled 6 melts of about 100 atoms (starting temperature 4100 to 4400 K) at 91 to 98 K/ps, with its pressure corrected to DFT's, to 45% of their starting temperature, and then to 300 K in a few ps. r²SCAN+rVV10 then relaxed each glass's atoms and volume at 0 K. Springs kept the hot anions from pairing. So fast a quench leaves more disorder than a real glass has, and the composition may really crystallise or unmix. VASP then calculated the cells in r²SCAN+rVV10 at one k-point, without spin. A cell counts as relaxed if no force is over 0.15 eV/Å. A learned potential proposes how the ions follow a strain or a field, and directions in which it slides are pinned. That can leave one cell's modulus a fifth too high. The moduli are Voigt's averages, an upper bound. Neighbours are counted within 1.32 times the cation's usual distance to its three nearest anions, and their means are over the cations. The mean bond length averages each kind of bond's median. The formation energy is from the elements' crystals and molecules, whose runs had their own cutoff and k-meshes, with no correction. The electrons' responses are plain r²SCAN's. The spectrum is of independent electrons on a finer mesh, with the empty bands raised by HSE06's shift. Tauc's line is fitted where α is 30,000 to 200,000 per cm, and no gap is given where it ends well below the cells' lowest transitions. The index is at 633 nm, from ε∞ in a finite field, with that spectrum's dispersion.", "check_against_measurements": {"summary": "Against measurements on dense films and bulk glasses of oxides and oxynitrides, this method's mean error, and its root-mean-square error in a change, were: density 1% low and 5% (45 cases); Young's modulus 18% low and 21% (29 cases); index 1% high and 3% (34 cases); dielectric constant κ 3% low and 37% (76 cases); Tauc gap 13% low and 23% (31 cases, and 1 with no value). Over amorphous materials of all sorts, they were 1% high and 2% for 50 bond lengths, and 1% high and 13% for 53 coordination numbers. No formation energy or thermal conductivity was compared.", "properties": {"density": {"bar": "met", "least_change_taken_as_resolved": "12%"}, "Young's modulus": {"bar": "missed, with an error in a change of 21% (23% among films), against a bar of 11% and 64% for predicting no change", "least_change_taken_as_resolved": "26%"}, "refractive index": {"bar": "missed, with an error in a change of 4.1% among films, against a bar of 3.5% and 19% for predicting no change", "least_change_taken_as_resolved": "7%"}, "dielectric constant κ": {"bar": "missed, with an error in a change of 37% (45% among films), against a bar of 15% and 90% for predicting no change", "least_change_taken_as_resolved": "57%"}, "Tauc gap": {"bar": "missed, with an error in a change of 23%, against a bar of 9% and 39% for predicting no change", "least_change_taken_as_resolved": "26%"}, "mean bond length": {"bar": "missed, with an error in a change of 2.7% among films, against a bar of 2% and 22% for predicting no change", "least_change_taken_as_resolved": "4%"}, "mean coordination number": {"bar": "missed, with an error in a change of 13% (15% among films), against a bar of 10% and 69% for predicting no change", "least_change_taken_as_resolved": "17%"}}}, "density_g_per_cm3": {"mean": 7.338, "standard_error": 0.151, "cells": 6}, "youngs_modulus_gpa": {"mean": 82.197, "standard_error": 4.741, "cells": 6}, "refractive_index": {"mean": 2.064, "standard_error": 0.029, "cells": 4}, "static_dielectric_constant": {"mean": 19.086, "standard_error": 1.217, "cells": 4}, "tauc_gap_ev": {"mean": 4.774, "standard_error": 0.025, "cells": 4}, "mean_coordination": {"mean": 5.872, "standard_error": 0.05, "cells": 6}, "mean_bond_length_angstrom": {"mean": 2.062, "standard_error": 0.006, "cells": 6}, "formation_energy_ev_per_atom": {"mean": -3.141, "standard_error": 0.012, "cells": 6}, "reuss_lower_bound_on_youngs_modulus_gpa": 64.15, "neighbours": {"La": {"O": {"number": 7.333, "median_distance_angstrom": 2.521}}, "O": {"La": {"number": 0.468, "median_distance_angstrom": 2.521}, "Ta": {"number": 2.031, "median_distance_angstrom": 1.957}}, "Ta": {"O": {"number": 5.614, "median_distance_angstrom": 1.957}}}, "spectrum": {"note": "Near and below the gap it includes the defect states that so fast a quench leaves.", "photon_energy_ev": [3.8, 4.3, 4.8, 5.3, 5.8, 6.3, 6.8, 7.3, 7.8], "epsilon_2": [0.0, 0.0, 0.025, 0.734, 2.573, 4.408, 5.382, 5.299, 4.832]}, "notes_on_the_results": {"remarks": ["HSE06's highest filled and lowest empty levels at Γ, which may be a defect's, lie 4.96, 4.75, 4.75, 4.82 eV apart in the cells. It puts the six levels on each side of the gap 1.06 eV further apart, on average, than r²SCAN does.", "Tauc's line is fitted to the cells' mean r²SCAN spectrum of independent electrons, raised by that much, where α is 30,000 to 200,000 cm⁻¹. α first reaches 10,000 cm⁻¹ at 4.95 eV and 100,000 cm⁻¹ at 5.40 eV.", "The cells' own indices are 2.125, 2.004, 2.023, 2.103, and those cells' mean density is 7.275 g/cm³."]}, "run_times": ["melt and quench on the learned potential PET-MAD-S 1.6 (with VASP's single points, to correct its pressure), 4 runs (100 to 101 atoms): 5,688 to 10,091 s each on 4 vCPUs (AMD EPYC, Intel Xeon).", "r²SCAN+rVV10 relaxation in VASP, 6 runs (100 to 101 atoms): 851 to 6,715 s each on 16 vCPUs (AMD EPYC, Intel Xeon).", "r²SCAN response to a field in VASP, 4 runs (100 to 101 atoms): 1,628 to 6,869 s each on 16 vCPUs (AMD EPYC, Intel Xeon).", "r²SCAN+rVV10 force constants in VASP, 4 runs (100 to 101 atoms): 1,047 to 2,248 s each on 16 vCPUs (AMD EPYC).", "r²SCAN+rVV10 elastic constants in VASP, 6 runs (100 to 101 atoms): 1,210 to 2,556 s each on 16 vCPUs (AMD EPYC, Intel Xeon).", "HSE06 levels in VASP, 4 runs (100 to 101 atoms): 325 to 494 s each on 16 vCPUs (AMD EPYC, Intel Xeon).", "r²SCAN optical spectrum in VASP, 4 runs (100 to 101 atoms): 743 to 1,425 s each on 16 vCPUs (AMD EPYC, Intel Xeon).", "melt and quench on the learned potential PET-MAD-S 1.6, 2 runs (101 atoms): 6,005 to 7,273 s each on 4 vCPUs (Intel Xeon).", "r²SCAN response to a field in VASP (again, by damped steps, as the Born charges had missed their sum rule) (101 atoms): 7,152 s on 16 vCPUs (AMD EPYC)."]}